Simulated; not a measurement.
{"formula": "K3CeU3Se8", "space_group": "R-3m", "property": "electric field gradients and quadrupole couplings", "method": {"name": "r²SCAN+rVV10", "program": "dft", "known_error": "In our tests on 74 crystals, none a known magnet or with a U, 83 quadrupole couplings lay typically 10% from the measured ones, but small ones can be far off, and in four salts with nearly degenerate d orbitals Fe's Mössbauer splittings were mostly 1.6 to 3 times too large."}, "notes": ["The gradients are for atoms at rest. Vzz is the tensor's principal value of largest size. A coupling is the size of eQVzz/h, for the isotope's tabulated quadrupole moment Q (Stone, IAEA, INDC(NDS)-0833, 2021). A site's number counts its element's sites in the structure's order.", "Spin–orbit coupling is left out, which can move the gradients at and beside Ce and U. In our tests it moved some heavy elements' by next to nothing, and Bi's in Bi₂Se₃ by over half.", "The remaining notes are on the crystal's structure and ground state.", "r²SCAN leaves the 4f electron of trivalent Ce at the Fermi level, which can make an insulator a metal. A partly filled 4f shell has several states in r²SCAN, and a calculation can end in one that is up to 0.1 eV per atom above the lowest.", "A partly filled 5f shell has several states in r²SCAN, and a calculation can end in one that is up to 0.1 eV per atom above the lowest, with another gap and another ranking of the magnetic orders.", "The ground state's moments on uranium are the spins alone, without the orbital moments that spin–orbit coupling brings. The real moments on uranium, and their order, may be quite different, or they may vanish.", "r²SCAN puts the filled 5f levels of uranium too high and the empty ones too low, which can close a gap, and then makes its magnetic order unreliable.", "r²SCAN+rVV10 can give a metal moments that are too large, or that the real one lacks, and can choose the wrong order."], "caution": "Some of these results are doubtful; see the notes after them.", "values": {"sites": {"K": {"Vzz_1e21_V_per_m2": -1.08, "asymmetry": 0.68, "Vzz_axis": "along c", "isotope": "39K", "quadrupole_coupling_size_MHz": 1.58, "highest_NQR_line_MHz": 0.847}, "Ce": {"Vzz_1e21_V_per_m2": null}, "U": {"Vzz_1e21_V_per_m2": null}, "Se1": {"Vzz_1e21_V_per_m2": null}, "Se2": {"Vzz_1e21_V_per_m2": -2.23, "asymmetry": 0.02}}}, "structure": {"cell": {"a": 8.533, "c": 22.748}, "sites": [["K", "9d", 0.5, 0, 0.5], ["Ce", "3a", 0, 0, 0], ["U", "9e", 0.5, 0, 0], ["Se", "6c", 0, 0, 0.2632], ["Se", "18h", 0.1631, 0.8369, 0.5969]], "relaxed_in": "r²SCAN+rVV10", "starting_structure": "a calculated one from the Alexandria database"}, "ground_state": {"method": "r²SCAN+rVV10", "program": "dft", "energy_above_hull_meV_per_atom": 17, "magnetic_order": "ferromagnetic", "kind_of_order_is_decided_in_this_method": false}, "notes_on_the_results": {"notes": ["In 10²¹ V/m², Vzz comes out as +4.79 (asymmetry 0.17) at Ce and +6.51 (asymmetry 0.07) at U. That isn't given as a value, since the f shell may be partly filled, and this calculation can't be relied on for which of its orbitals are filled.", "In 10²¹ V/m², Vzz comes out as +0.29 (asymmetry 0.82) at Se1. That isn't given as a value, since it changes much with the k-points.", "At Se2, a coarser mesh of k-points may change the gradient by up to a quarter, or by 0.04 × 10²¹ V/m² where it is small.", "The gradients are those of the magnetic state, whose order, uneven filling of the orbitals or slight distortion can give a site a gradient or an asymmetry that the structure's symmetry forbids. Where it makes a site's atoms differ, the largest is given. Vzz runs from +5.84 to +6.51 at U and from −2.23 to −1.72 at Se2. An NQR line leaves out the hyperfine field of that order, which would split it.", "Where the asymmetry is near 1, Vzz's sign and axis say little.", "The remaining notes are on the crystal's structure and ground state.", "The magnetic order is undecided, since the lowest states are too close to rank with confidence.", "A distortion to a lower symmetry strains the crystal by up to 0.2%, which is averaged out in the structure that is given."]}, "run_times": {"this_property": ["r²SCAN+rVV10 single point with electric field gradients, with its SCF unconverged, 5 runs (15 atoms, 400 k-points, spin-polarised): 17 to 42 min each on 16 vCPUs (Intel Xeon), summing to 2.3 h.", "r²SCAN+rVV10 single point with electric field gradients, 3 runs (15 atoms, 400 k-points, spin-polarised): 33 to 55 min each on 32 vCPUs (Intel Xeon), summing to 2.3 h.", "r²SCAN+rVV10 single point with electric field gradients (15 atoms, 192 k-points, spin-polarised): 17 min on 16 vCPUs (Intel Xeon).", "Together these used 115 vCPU-hours."]}}